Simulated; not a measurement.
{"material": "amorphous La₂Sr₂O₅ on GaN", "family": "amorphous insulators on GaN and silicon carbide", "design": {"channel": "GaN", "host": "Sr", "guest": "La", "share": 0.5, "nitrogen": 0}, "what": "one cell of amorphous La₂Sr₂O₅", "formula": "La22Sr22O55", "method": "Quenched from the melt with the learned potential PET-MAD, which also gave the vibrations, and relaxed with its cell in r²SCAN (our DFT code). The gap with vibrations is from one snapshot, so its difference from the gap at rest is noisy. A gap is at Γ. It passes over one filled level for every 20 anions, and up to as many empty ones that are spread over fewer than ten atoms. The optical permittivity is from r²SCAN in VASP.", "check_against_measurements": {"summary": "Barriers for holes were compared with 18 photoemission values from three groups, mostly of simple oxides on GaN. A change of insulator within one group's values was 0.63 eV off, against 1.03 eV for predicting no change, but among the metal oxides alone it was hardly better than predicting no change. Barriers for electrons failed the same check (1.6 eV off, no better than no change), and oxynitrides, the interface's own dipole and the other properties are unchecked.", "properties": {"barrier for holes": {"bar": "missed, with an error in a change of 0.63 eV, where 0.5 was allowed and predicting no change gives 1.03", "least_change_taken_as_resolved": "0.65 eV"}}, "failed": {"barrier for electrons": "an error in a change of 1.63 eV, against a bar of 0.50 and 1.60 for predicting no change"}}, "known_limit": "Against 12 measured cases on GaN and SiC, ten of this method's conduction edges were within about 0.8 eV, as often high as low. MgO's was about 3 eV too low, and that of an oxide of Al and Ti 1.5 eV too high. So a change in the barrier for electrons between insulators was no better than predicting none.", "caveats": ["By our own rule, a cell is partly crystallised if its cations' strongest Bragg peak is over half a perfect crystal's. Glassy ones have 0.15 to 0.4 of it, and some lie between.", "The hybrid's gaps of these glasses can miss those of real films by about 2 eV either way. Silica's is 9.9 eV against a measured 8.9 (Afanas'ev and Stesmans, 2000), and MgO's barriers on GaN are 2.3 eV for holes and 0.1 for electrons, against a measured 1.2 and 2.8 (Supardan and colleagues, 2019)."], "quench_ps": 13.8, "partly_crystallised": false, "density_g_cm3": 5.019, "optical_permittivity_zz": 3.625, "gap_ev": {"r2scan": 2.925, "hse06": 3.861, "dielectric_dependent_pbe0": 4.802, "dielectric_dependent_pbe0_with_vibrations": 4.567}, "cations": {"La": {"anions_around": 5.591, "median_bond_angstrom": 2.415}, "Sr": {"anions_around": 5.455, "median_bond_angstrom": 2.505}}, "largest_force_left_ev_angstrom": 0.03, "structure_from_learned_potential": {"lattice_angstrom": [[12.497, 0.0, 0.0], [0.0, 12.497, 0.0], [0.0, 0.0, 12.497]], "sites_fractional": [["La", 0.7359, 0.1767, 0.9079], ["O", 0.6813, 0.2267, 0.7417], ["O", 0.1973, 0.1088, 0.3557], ["Sr", 0.165, 0.5496, 0.1019], ["La", 0.5008, 0.2265, 0.6819], ["Sr", 0.0134, 0.8476, 0.5214], ["Sr", 0.3107, 0.6527, 0.9134], ["La", 0.4892, 0.9144, 0.8779], ["O", 0.7728, 0.7608, 0.1551], ["O", 0.4073, 0.0701, 0.6882], ["O", 0.6046, 0.0512, 0.9558], ["La", 0.6229, 0.3771, 0.171], ["O", 0.8661, 0.0705, 0.8087], ["Sr", 0.0555, 0.3227, 0.9638], ["O", 0.4177, 0.5894, 0.0611], ["Sr", 0.3032, 0.0137, 0.5111], ["La", 0.0158, 0.5836, 0.7922], ["O", 0.2379, 0.5711, 0.2972], ["La", 0.7828, 0.3896, 0.7173], ["Sr", 0.7861, 0.5902, 0.256], ["O", 0.4454, 0.9244, 0.4072], ["O", 0.1646, 0.4906, 0.899], ["Sr", 0.0568, 0.1907, 0.4509], ["O", 0.3612, 0.0367, 0.9551], ["Sr", 0.5153, 0.5469, 0.6507], ["La", 0.5668, 0.7018, 0.0957], ["Sr", 0.2793, 0.7511, 0.3689], ["O", 0.3223, 0.8344, 0.841], ["Sr", 0.8729, 0.872, 0.7663], ["La", 0.0035, 0.4086, 0.2633], ["La", 0.2838, 0.2605, 0.2436], ["O", 0.644, 0.4805, 0.7987], ["Sr", 0.5588, 0.1021, 0.3563], ["O", 0.1297, 0.0082, 0.0728], ["La", 0.4423, 0.9264, 0.2226], ["La", 0.1005, 0.9821, 0.2537], ["O", 0.8863, 0.2169, 0.0179], ["La", 0.0006, 0.1272, 0.7026], ["O", 0.0213, 0.7613, 0.7089], ["O", 0.1491, 0.7242, 0.01], ["La", 0.4632, 0.1786, 0.0304], ["O", 0.3731, 0.3736, 0.3531], ["O", 0.9858, 0.8659, 0.3364], ["O", 0.9112, 0.9925, 0.5976], ["O", 0.7398, 0.7357, 0.3995], ["Sr", 0.7583, 0.1165, 0.6044], ["La", 0.2713, 0.1058, 0.8128], ["O", 0.6591, 0.5497, 0.0325], ["O", 0.162, 0.4944, 0.6427], ["O", 0.9343, 0.2416, 0.3284], ["Sr", 0.9522, 0.7367, 0.0514], ["Sr", 0.8175, 0.183, 0.196], ["Sr", 0.7265, 0.9211, 0.0477], ["O", 0.1606, 0.0383, 0.6677], ["O", 0.4688, 0.7306, 0.2588], ["Sr", 0.0061, 0.4359, 0.5508], ["La", 0.777, 0.6144, 0.5349], ["O", 0.0987, 0.1719, 0.8566], ["O", 0.5947, 0.1886, 0.5247], ["O", 0.653, 0.256, 0.3026], ["O", 0.4441, 0.8442, 0.0473], ["O", 0.1252, 0.3633, 0.4153], ["O", 0.6447, 0.9683, 0.2382], ["O", 0.4125, 0.6053, 0.4757], ["O", 0.253, 0.8785, 0.2207], ["O", 0.1416, 0.3465, 0.1477], ["La", 0.8039, 0.879, 0.2938], ["O", 0.919, 0.4046, 0.845], ["La", 0.2723, 0.475, 0.4761], ["La", 0.2745, 0.4107, 0.7669], ["O", 0.8885, 0.543, 0.6623], ["La", 0.4119, 0.5392, 0.246], ["O", 0.8772, 0.6407, 0.8994], ["La", 0.9744, 0.049, 0.9898], ["O", 0.8909, 0.5055, 0.4076], ["O", 0.6261, 0.7921, 0.9293], ["O", 0.9011, 0.2619, 0.5894], ["Sr", 0.5437, 0.7516, 0.434], ["O", 0.8927, 0.8913, 0.9498], ["O", 0.6618, 0.6933, 0.6624], ["Sr", 0.7885, 0.3366, 0.416], ["O", 0.9732, 0.5502, 0.1333], ["O", 0.4185, 0.12, 0.2054], ["O", 0.6843, 0.4531, 0.5546], ["O", 0.383, 0.262, 0.8476], ["Sr", 0.5399, 0.3732, 0.4458], ["O", 0.5969, 0.5118, 0.2959], ["O", 0.8948, 0.0069, 0.1618], ["La", 0.2493, 0.878, 0.0286], ["O", 0.2028, 0.8503, 0.5105], ["O", 0.426, 0.3459, 0.1225], ["La", 0.7039, 0.6478, 0.8436], ["O", 0.3987, 0.5317, 0.8015], ["O", 0.8097, 0.3948, 0.1973], ["Sr", 0.5076, 0.4447, 0.9424], ["O", 0.4056, 0.3769, 0.6068], ["Sr", 0.8376, 0.4665, 0.0135], ["Sr", 0.1955, 0.8416, 0.699], ["O", 0.6226, 0.2862, 0.0035]]}, "structure_after_r2scan": {"lattice_angstrom": [[12.225, -0.403, -0.5], [-0.403, 12.51, 0.444], [-0.5, 0.444, 12.734]], "sites_fractional": [["La", 0.7461, 0.1646, 0.9212], ["O", 0.6989, 0.2079, 0.7396], ["O", 0.2388, 0.1302, 0.3817], ["Sr", 0.1985, 0.5503, 0.1539], ["La", 0.4995, 0.2118, 0.6981], ["Sr", 0.9635, 0.8686, 0.5193], ["Sr", 0.304, 0.6304, 0.917], ["La", 0.4629, 0.908, 0.8768], ["O", 0.7821, 0.7626, 0.1299], ["O", 0.38, 0.0467, 0.7144], ["O", 0.6057, 0.0369, 0.9391], ["La", 0.5775, 0.3834, 0.1824], ["O", 0.8868, 0.0582, 0.8659], ["Sr", 0.0629, 0.3635, 0.9464], ["O", 0.4069, 0.5857, 0.1115], ["Sr", 0.3466, 0.03, 0.52], ["La", 0.9997, 0.6073, 0.78], ["O", 0.2563, 0.5703, 0.3365], ["La", 0.7816, 0.3932, 0.7096], ["Sr", 0.7976, 0.5749, 0.2248], ["O", 0.4334, 0.9077, 0.4145], ["O", 0.1561, 0.5115, 0.8411], ["Sr", 0.0202, 0.1482, 0.4351], ["O", 0.3344, 0.023, 0.958], ["Sr", 0.5069, 0.5356, 0.6371], ["La", 0.5684, 0.6934, 0.082], ["Sr", 0.2879, 0.743, 0.4205], ["O", 0.2957, 0.8146, 0.8531], ["Sr", 0.97, 0.8922, 0.815], ["La", 0.9825, 0.3549, 0.2179], ["La", 0.2837, 0.2393, 0.2074], ["O", 0.6531, 0.4735, 0.8056], ["Sr", 0.528, 0.0921, 0.3572], ["O", 0.1485, 0.0954, 0.1575], ["La", 0.4542, 0.8986, 0.2218], ["La", 0.1647, 0.9733, 0.3063], ["O", 0.9077, 0.2489, 0.0358], ["La", 0.9746, 0.1516, 0.7206], ["O", 0.0326, 0.7751, 0.6924], ["O", 0.1567, 0.6905, 0.0202], ["La", 0.4715, 0.15, 0.0277], ["O", 0.3903, 0.3766, 0.316], ["O", 0.98, 0.9576, 0.3387], ["O", 0.9083, 0.0377, 0.588], ["O", 0.7911, 0.784, 0.4307], ["Sr", 0.7405, 0.1311, 0.5748], ["La", 0.2552, 0.1189, 0.8209], ["O", 0.6405, 0.529, 0.0526], ["O", 0.1891, 0.479, 0.5859], ["O", 0.8895, 0.2129, 0.3185], ["Sr", 0.9657, 0.711, 0.0499], ["Sr", 0.7487, 0.1677, 0.1947], ["Sr", 0.7586, 0.8928, 0.9779], ["O", 0.1092, 0.0227, 0.7406], ["O", 0.5539, 0.746, 0.2628], ["Sr", 0.0017, 0.447, 0.5283], ["La", 0.7586, 0.6025, 0.4982], ["O", 0.1238, 0.2558, 0.8031], ["O", 0.5385, 0.1485, 0.5375], ["O", 0.6242, 0.2526, 0.3186], ["O", 0.4427, 0.8364, 0.0508], ["O", 0.0819, 0.3437, 0.3941], ["O", 0.6524, 0.9878, 0.2863], ["O", 0.4564, 0.6427, 0.4727], ["O", 0.2626, 0.8424, 0.2273], ["O", 0.1499, 0.3578, 0.1341], ["La", 0.7988, 0.8892, 0.267], ["O", 0.9055, 0.446, 0.8521], ["La", 0.2548, 0.4103, 0.44], ["La", 0.2616, 0.411, 0.741], ["O", 0.887, 0.5476, 0.6363], ["La", 0.452, 0.5788, 0.3048], ["O", 0.8717, 0.7205, 0.873], ["La", 0.9904, 0.0733, 0.0545], ["O", 0.8753, 0.5247, 0.3981], ["O", 0.6028, 0.7763, 0.9038], ["O", 0.886, 0.2798, 0.5883], ["Sr", 0.5872, 0.7974, 0.4649], ["O", 0.0365, 0.9022, 0.0025], ["O", 0.6558, 0.6874, 0.6371], ["Sr", 0.7849, 0.3473, 0.3911], ["O", 0.9605, 0.5268, 0.1267], ["O", 0.418, 0.0891, 0.1924], ["O", 0.6643, 0.4366, 0.5628], ["O", 0.4044, 0.2542, 0.8419], ["Sr", 0.5305, 0.3398, 0.453], ["O", 0.6253, 0.5003, 0.323], ["O", 0.8208, 0.0181, 0.1055], ["La", 0.2277, 0.8608, 0.0322], ["O", 0.1913, 0.8883, 0.4941], ["O", 0.4173, 0.3056, 0.0841], ["La", 0.6952, 0.6581, 0.8108], ["O", 0.4018, 0.5273, 0.7985], ["O", 0.7811, 0.3818, 0.1981], ["Sr", 0.5092, 0.4175, 0.9241], ["O", 0.4015, 0.351, 0.5991], ["Sr", 0.7967, 0.4282, 0.0087], ["Sr", 0.2033, 0.8686, 0.688], ["O", 0.6422, 0.2662, 0.0244]]}, "run_times": ["r²SCAN and HSE06 on the channel's crystal in our DFT code (4 atoms): 11 s on 16 vCPUs (Intel Xeon).", "melt, quench and vibrations of the glass with PET-MAD, 6 runs (99 atoms): 923 to 1,396 s each on 4 vCPUs (AMD EPYC, Intel Xeon).", "r²SCAN relaxation of the glass in our DFT code, 6 runs (99 atoms): 155 to 805 s each on 16 vCPUs (AMD EPYC, Intel Xeon).", "levels of the glass in our DFT code, once with HSE06 and twice with dielectric-dependent PBE0, 6 runs (99 atoms): 366 to 593 s each on 16 vCPUs (AMD EPYC).", "melt and quench of the insulator on the channel with PET-MAD, 10 runs (276 atoms): 1,069 to 6,337 s each on 16 vCPUs (AMD EPYC).", "r²SCAN relaxation of the stack in our DFT code, 10 runs (366 atoms): 748 to 1,651 s each on 16 vCPUs (Intel Xeon)."]}